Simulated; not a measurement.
{"formula": "Tl4U3PuO12", "space_group": "C2/m", "property": "relaxed structure and formation energy", "method": {"name": "r²SCAN+U (U = 1 eV on uranium and 1 eV on Pu)", "program": "dft", "known_error": "On 18 oxides and halides of Np and Pu in our tests, each left out of the fit of its elements' energies, it missed measured formation enthalpies by 0.04 eV per atom on average, but, partly against estimated enthalpies, it put some halides 0.05 to 0.27 too low."}, "notes": ["A learned potential took the relaxation's first steps, and DFT finished it. No distortion of lower symmetry was looked for, except any that an order of spins or orbitals brings, so the crystal may be unstable against one.", "The values with spin–orbit coupling rest on a further run, with no atom moved and the spins started along c. All the others leave it out.", "The hull is built from a list of measured and predicted phases of these elements, in the same method. Most of those were relaxed by a learned potential and then loosely by DFT, which in a few left the potential's cell as it was.", "The energies of the metals with a U, and of O₂, F₂ and Cl₂, each have a shift that is fitted to measured formation enthalpies.", "The density takes Pu's mass number as 244.", "A label such as Tl1 counts that element's sites, in the structure's order.", "Our list of phases has no other structure of this formula, so none was compared.", "The moments on uranium and plutonium are the spins alone, without the orbital moment, which opposes the spin and is usually as large or larger. The real moments on uranium and plutonium, and their order, may be quite different, or they may vanish.", "Uranium and plutonium have no stable isotopes, so this crystal is radioactive.", "The formation energy isn't corrected for spin–orbit coupling.", "In our tests on UO₂, CeO₂ and CeF₃, the gap in r²SCAN+U was about 1 to 3 eV too narrow (against the measured gaps in Chen and Kaltsoyannis, J. Phys. Chem. C 126, 11426, 2022; Lukens et al., Chemical Science, 2023; and Itoh et al., Journal of Luminescence, 2009).", "With spin–orbit coupling a gap in r²SCAN+U is usually too narrow, so it needn't be nearer the real one than the gap without.", "r²SCAN+U can choose the wrong magnetic order, or give one to a crystal that really has none.", "With a U, an order of the f orbitals can distort a crystal far more than it really does."], "caution": "Some of these results are doubtful; see the notes after them.", "structure": {"cell": {"a": 8.678, "b": 12.247, "c": 7.505, "beta": 125.04}, "sites": [["Tl", "2a", 0, 0, 0], ["Tl", "2b", 0, 0.5, 0], ["Tl", "4f", 0.25, 0.25, 0.5], ["U", "2c", 0, 0, 0.5], ["U", "4e", 0.25, 0.25, 0], ["Pu", "2d", 0, 0.5, 0.5], ["O", "4g", 0, 0.2507, 0], ["O", "4i", 0.2352, 0, 0.4962], ["O", "8j", 0.1221, 0.122, 0.7427], ["O", "8j", 0.1318, 0.3723, 0.7594]], "relaxed_in": "r²SCAN+U (U = 1 eV on uranium and 1 eV on Pu)", "before_relaxation": {"source": "a calculated one from the Alexandria database", "space_group": "Im-3m", "cell": {"a": 8.714}, "sites": [["Tl", "8c", 0.25, 0.25, 0.25], ["U", "6b", 0, 0.5, 0.5], ["Pu", "2a", 0, 0, 0], ["O", "12d", 0.25, 0, 0.5], ["O", "12e", 0.261, 0, 0]]}}, "values": {"formation_energy_eV_per_atom": -2.663, "energy_above_hull_meV_per_atom": 36, "band_gap_eV": 1.27, "density_g_per_cm3": 10.01, "volume_Å3_per_atom": 16.33, "magnetic_order": "antiferromagnetic", "kind_of_order_is_decided_in_this_method": true, "net_moment_μB_per_formula_unit": 0.0, "band_gap_with_spin_orbit_eV": 0.99, "dimensions_of_bonding": 3, "is_polar": false, "nearest_neighbours_Å": {"U–O": 2.06, "Pu–O": 2.23, "Tl–O": 3.05}, "neighbours": {"Tl1, Tl2 and Tl3": "12 O at 3.05 to 3.10 Å [TlO₁₂ cuboctahedron]", "U1": "6 O (2 at 2.06 and 4 at 2.11 Å) [UO₆ octahedron]", "U2": "6 O (2 at 2.10, 2 at 2.17 and 2 at 2.23 Å) [UO₆ octahedron]", "Pu": "6 O (4 at 2.23 and 2 at 2.28 Å) [PuO₆ octahedron]", "O1 and O3": "2 U at 2.11 to 2.23 Å (180° apart) and 4 Tl at 3.05 to 3.07 Å", "O2 and O4": "1 U at 2.06 to 2.10 Å, 1 Pu at 2.23 to 2.28 Å and 4 Tl at 3.05 to 3.10 Å"}, "shortest_distances_of_other_pairs_Å": {"Tl–U": 3.75, "Tl–Pu": 3.75}, "lowest_mixture_of_other_formulas": [{"formula": "TlUO3", "space_group": "Pm-3m", "share_of_atoms": 0.5, "formation_energy_eV_per_atom": -2.745, "structure_is_from": "the Materials Project"}, {"formula": "Tl2UO4", "space_group": "Pbca", "share_of_atoms": 0.35, "formation_energy_eV_per_atom": -2.241, "structure_is_by_analogy": true}, {"formula": "PuO2", "space_group": "Fm-3m", "share_of_atoms": 0.15, "formation_energy_eV_per_atom": -3.613, "structure_is_from": "the Materials Project"}], "energy_above_that_mixture_meV_per_atom": 36}, "notes_on_the_results": {"notes": ["The crystal's structure is within 0.1 Å of space group I4/mmm.", "The crystal's relaxation began in space group Im-3m with 20 atoms in the primitive cell, and didn't keep that symmetry.", "Through its 12 O, each Tl shares faces with 6 Tl, 6 U and 2 Pu, and corners with 12 Tl. Through its 6 O, each U shares faces with 8 Tl, and corners with 4 U (U–O–U 180°) and 2 Pu. Through its 6 O, Pu shares faces with 8 Tl, and corners with 6 U.", "The formation energy is relative to hcp Tl, uranium's fitted energy, Pu's fitted energy and O₂'s fitted energy.", "Occupations of the f shells' natural orbitals, out of 1 for each spin, with U = 1 eV on Pu and 1 eV on uranium: U2, majority 0.99, 0.26, 0.22, 0.18, 0.09, 0.08, 0.07 and minority 0.19, 0.17, 0.15, 0.09, 0.08, 0.07, 0.01; U1, 0.30, 0.26 × 2, 0.15, 0.14, 0.13, 0.01 in both spins; Pu, majority 0.99 × 4, 0.18, 0.16, 0.10 and minority 0.12, 0.11, 0.10, 0.04 × 3, 0.01. These 5f orbitals are found without spin–orbit coupling, which would mix them, so the real states are combinations of them.", "The electrons with a U may settle in several states, and this is the lowest that a search found in this cell. The orbitals with a U have less symmetry than the starting structure, and the atoms were free to follow.", "Whether the band gap is direct is left open, since the calculated cell, of 40 atoms, is nearly 8 copies of a smaller one, whose bands it folds together.", "Its band edges weren't searched for again with spin–orbit coupling, so its gap with that may be too wide."]}, "run_times": {"relaxation_and_ground_state": ["The learned potential PET-OMat, first guess at the structure, which DFT may not use (20 atoms): 11 s on 4 vCPUs (AMD EPYC).", "r²SCAN+U single point, 10 runs (20 atoms, spin-polarised): from 23 s to 91 s (both of those: 3×3×3 k-mesh) on 4 vCPUs (AMD EPYC), summing to 8.0 min.", "r²SCAN+U single point, 11 runs (spin-polarised): from 16 s (40 atoms, 12 k-points, light settings) to 63 s (40 atoms, 18 k-points, light settings) on 16 vCPUs (AMD EPYC), summing to 7.7 min.", "r²SCAN+U search for the lowest filling of the orbitals, 3 runs (spin-polarised, light settings): from 36 s (40 atoms, 4 k-points) to 7.0 min (20 atoms, 2×2×2 k-mesh) on 4 vCPUs (AMD EPYC), summing to 14 min.", "r²SCAN+U relaxation, 5 runs (spin-polarised): from 70 s (20 atoms, 108 k-points, 2 steps) to 4.9 min (20 atoms, 60 k-points, 14 steps) on 16 vCPUs (AMD EPYC), summing to 13 min.", "r²SCAN+U single point with band energies, 3 runs (40 atoms, spin-polarised): from 43 s (12 k-points, bands at 11 k-points) to 88 s (54 k-points, bands at 48 k-points) on 16 vCPUs (AMD EPYC), summing to 3.1 min.", "r²SCAN+U+SOC single point with band energies (40 atoms, 12 k-points, bands at 11 k-points): 22 min on 16 vCPUs (AMD EPYC).", "Together these used 14 vCPU-hours."]}}